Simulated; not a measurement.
{"formula": "LiBrF6", "space_group": "C2/m", "property": "spin–orbit splittings at the band edges", "method": {"name": "r²SCAN with spin–orbit coupling", "program": "dft", "known_error": "In our tests on 11 semiconductors with no atom heavier than tellurium, r²SCAN's split-off energies were typically 5% under the measured ones (in Carrier and Wei, arXiv:cond-mat/0403409), while its gaps are usually too narrow, and its spin splittings have had only one test against measurement (Sakano et al., arXiv:1205.3005)."}, "notes": ["The bands, and so the gap, were made self-consistent with spin–orbit coupling, with no atom moved.", "The crystal has an inversion, which with time reversal keeps every level twofold, so no band's spins are split.", "Coordinates of k are in the reciprocal axes of the conventional cell.", "The remaining notes are on the crystal's structure and ground state.", "The gap of a halide in r²SCAN+rVV10 is typically 25 to 35% too narrow, by our tests."], "values": {"r²SCAN_gap_without_the_coupling_eV": 3.82, "r²SCAN_gap_with_the_coupling_eV": 3.76, "valence_top_at": "near k = (0.33, 0, 0.33)", "conduction_bottom_at": "near k = (0.57, 0.01, −0.61)", "valence_spin_splitting_meV": 0, "valence_spin_splitting_coefficient_α_eV_Å": 0, "conduction_spin_splitting_meV": 0, "conduction_spin_splitting_coefficient_α_eV_Å": 0}, "structure": {"cell": {"a": 4.901, "b": 8.411, "c": 4.883, "beta": 104.02}, "sites": [["Li", "2a", 0, 0, 0], ["Br", "2d", 0, 0.5, 0.5], ["F", "4i", 0.2502, 0, 0.735], ["F", "8j", 0.2249, 0.3489, 0.7364]], "relaxed_in": "r²SCAN+rVV10", "starting_structure": "a calculated one from the Alexandria database"}, "ground_state": {"method": "r²SCAN+rVV10", "program": "dft", "energy_above_hull_meV_per_atom": 58, "magnetic_order": "none"}, "notes_on_the_results": {"notes": ["Without the coupling, neither edge is a threefold level that lies clear of the other bands, so no split-off energy is given.", "The remaining notes are on the crystal's structure and ground state.", "An estimate puts this formula's other structure higher. It rests on a stored DFT result in the DFT code's r²SCAN, shifted by a fit to the scale of the DFT code's r²SCAN+rVV10. Only the shift depends on a structure that a learned potential relaxed."]}, "run_times": {"this_property": ["r²SCAN single point, 2 runs (8 atoms): 6 s (96 k-points) and 11 s (432 k-points) on 4 vCPUs (Intel Xeon).", "r²SCAN single point with band energies, 3 runs (8 atoms, 96 k-points): from 7 s (bands at 45 k-points) to 11 s (bands at 63 k-points) on 4 vCPUs (Intel Xeon), summing to 27 s.", "r²SCAN+SOC single point with band energies (8 atoms, 96 k-points, with a search for the band edges over many further k-points): 5 s on 16 vCPUs (AMD EPYC).", "Together these used 4.3 vCPU-minutes."]}}